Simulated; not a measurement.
{"formula": "MnAs3O9", "space_group": "C222_1", "property": "band gap", "method": {"name": "HSE06, without phonons or spin–orbit coupling", "program": "dft", "known_error": "In our tests on 44 magnetic insulators of 3d metals, HSE06 missed the measured gap, mostly an edge of absorption, by 0.7 eV on average, and was usually too wide."}, "notes": ["Whether the gap is direct is judged in the zone of the magnetic cell, which is twice as large as the crystal's primitive cell and folds its bands.", "The remaining notes are on the crystal's structure and ground state.", "r²SCAN+U can choose the wrong magnetic order, or give one to a crystal that really has none."], "values": {"band_gap_eV": 2.1, "gap_type": "indirect", "least_direct_gap_eV": 2.23, "sizes_of_the_largest_moments_within_atomic_spheres_μB": {"Mn": 3.42}}, "structure": {"cell": {"a": 9.112, "b": 9.734, "c": 7.299}, "sites": [["Mn", "4a", 0.1833, 0, 0], ["As", "4a", 0.7452, 0, 0], ["As", "8c", 0.0162, 0.2967, 0.4642], ["O", "4b", 0, 0.3713, 0.25], ["O", "8c", 0.0205, 0.1306, 0.046], ["O", "8c", 0.1173, 0.3768, 0.9125], ["O", "8c", 0.1807, 0.3468, 0.5376], ["O", "8c", 0.1894, 0.0523, 0.6974]], "relaxed_in": "r²SCAN+U (U = 1.7 eV on Mn)", "starting_structure": "a calculated one from the Alexandria database"}, "ground_state": {"method": "r²SCAN+U", "program": "dft", "energy_above_hull_meV_per_atom": 121, "band_gap_eV": 0.67, "magnetic_order": "antiferromagnetic"}, "run_times": {"this_property": ["HSE06 single point with band energies (52 atoms, 16 k-points, bands at 4 k-points, spin-polarised): 2.1 min on 32 vCPUs (AMD EPYC)."]}}